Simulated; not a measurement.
{"formula": "AgInGa4Te8", "space_group": "C2", "property": "surface energy and band edges", "of": {"face": "(0 0 1)", "terminations": ["half a plane of Te, with Te at 1.93 Å and AgGa at 2.03 Å beneath it as cut", "half a plane of Te, with Ga at 0.10 Å, Te at 0.19 Å and Te at 2.17 Å beneath it as cut"]}, "method": {"name": "r²SCAN+rVV10 on a slab, with HSE06 for the band edges that are marked so", "program": "dft", "known_error": "In our tests on ten faces, ionisation energies were on average 0.4 eV off in HSE06 and 0.8 in r²SCAN, and up to 1.1 and 1.7 too low (MgO), and seven faces' affinities 0.3 and 0.4 eV off on average, and up to 0.9 and 1.2; the surface energy is untested."}, "notes": ["The band edges are the crystal's own, and leave out the face's states in the gap, which either side may hold.", "The cut leaves half of one plane on each side, and a face that ends in a whole plane can have very different values.", "The cut breaks 3.9 Ga–Te (2.61 to 2.69 Å), 2.0 Ag–Te (2.75 Å) and 1.0 In–Te (2.82 Å) bonds per nm², for the two new faces together.", "The slab's two sides differ, so its energy and stress are their means, and any pair of numbers is in the order of the terminations.", "The slab is bare and stoichiometric. A learned potential (PET-OMat) chose its cut and starting positions, from which r²SCAN+rVV10 relaxed it, with its middle held. A reconstruction may have been missed.", "The remaining notes are on the crystal's structure and ground state.", "r²SCAN+rVV10 puts Cu's and Ag's filled d levels too high, so such a compound's gap is typically 0.6 to 1.1 eV too narrow, and can close.", "With spin–orbit coupling a gap in r²SCAN+rVV10 is usually too narrow, so it needn't be nearer the real one than the gap without."], "caution": "Some of these results are doubtful; see the notes after them.", "structure": {"cell": {"a": 8.652, "b": 11.828, "c": 8.65, "beta": 90.25}, "sites": [["Ag", "2a", 0, 0, 0], ["In", "2b", 0, 0.5052, 0.5], ["Ga", "2a", 0, 0.5145, 0], ["Ga", "2b", 0, 0.99, 0.5], ["Ga", "4c", 0.2379, 0.7528, 0.2463], ["Te", "4c", 0.0079, 0.366, 0.2352], ["Te", "4c", 0.0204, 0.8635, 0.7429], ["Te", "4c", 0.2319, 0.1395, 0.4861], ["Te", "4c", 0.2452, 0.6398, 0.9879]], "relaxed_in": "r²SCAN+rVV10", "starting_structure": "a guess, made by putting other elements into another crystal's structure, and relaxing or resizing it with learned potentials", "slab": {"atoms": 84, "thickness_A": 25.9, "surface_cell": {"a": 7.33, "b": 14.26, "gamma": 101.7}}}, "values": {"mean_surface_energy_J_per_m2": 0.56, "ionisation_energy_eV": [5.71, 4.89], "electron_affinity_eV": [5.15, 4.33], "ionisation_energy_hse06_eV": [6.0, 5.08], "electron_affinity_hse06_eV": [5.06, 4.14], "filled_surface_states_above_valence_top_eV": 0.33, "mean_tensile_surface_stress_averaged_over_directions_N_per_m": 0.5, "outer_atoms_move_out_from_slab_middle_A": [{"Te": -0.67}, {"Te": 0.01}]}, "ground_state": {"method": "r²SCAN+rVV10", "program": "dft", "energy_above_hull_meV_per_atom": 0, "magnetic_order": "none"}, "notes_on_the_results": {"notes": ["Relaxing forms new In–Ga bonds of 2.68 Å.", "It moves Te atoms by up to 2.3 Å, so the values are of a face that has rearranged, and may no longer end as it was cut.", "The values leave out spin–orbit coupling, which takes the crystal's gap from 0.57 to 0.39 eV, and can move both band edges.", "Another cut of this face gives 0.46 J/m², as the mean of its two sides."]}, "run_times": {"this_property": ["The learned potential PET-OMat, first guess at the structure, which DFT may not use (14 atoms): 9 s on 4 vCPUs (AMD EPYC).", "The learned potential PET-OMat, screening and relaxations of candidate slabs, 4 runs (at most 128 atoms): from 63 s (1 face) to 6.2 min (17 faces) on 16 vCPUs, summing to 11 min.", "r²SCAN+rVV10 relaxation in a fixed cell, 6 runs (cell with vacuum): from 82 s (42 atoms, 6 k-points, 6 steps) to 10 min (84 atoms, 8 k-points, 7 steps) on 16 vCPUs (Intel Xeon), summing to 25 min.", "r²SCAN+rVV10 single point, 28 runs: from 18 s (28 atoms, 32 k-points) to 14 min (84 atoms, 32 k-points, cell with vacuum) on 16 vCPUs, summing to 60 min.", "r²SCAN+rVV10 single point with band energies, 3 runs (cell with vacuum): from 2.1 min (42 atoms, 16 k-points, bands at 20 k-points) to 12 min (70 atoms, 12 k-points, bands at 14 k-points) on 16 vCPUs (Intel Xeon), summing to 25 min.", "r²SCAN+rVV10 single point with band energies, 2 runs (14 atoms, bands at 1 k-point): 66 s (48 k-points) and 70 s (45 k-points) on 4 vCPUs (Intel Xeon).", "HSE06 single point with band energies (14 atoms, 45 k-points, bands at 2 k-points): 3.5 min on 32 vCPUs (Intel Xeon).", "HSE06 single point (14 atoms, 45 k-points): 3.7 min on 32 vCPUs (AMD EPYC).", "HSE06 single point, 3 runs (cell with vacuum): from 3.5 min (42 atoms, 4 k-points) to 18 min (56 atoms, 6 k-points) on 16 vCPUs (Intel Xeon), summing to 26 min.", "Together these used 43 vCPU-hours.", "These runs were for 6 cuts of its faces together."]}}